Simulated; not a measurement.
{"series": "CH3CNCH2* → CH3CNCH* + H*, on the clean faces of conductors", "what_changes": "the face", "about": "These values are gathered from the members' own records, and the series may have further members that aren't given here. A pair of members is compared in the methods that have both. The methods disagree on it if two put it in opposite orders, each by more than any stated margin, and it's otherwise too close to tell if one is within that margin. Signs are counted likewise. A percentage is null where the mean size is within the margin. Agreement between methods doesn't show that they're right.", "quantities": [{"quantity": "the reaction's energy, in eV", "methods_and_checks": ["Plane-wave PAW DFT. rev-vdW-DF2 made the structures and vibrations, from starts that learned potentials proposed, and r²SCAN+rVV10, optB88-vdW and RPBE are single points on those structures. optB88-vdW is close kin to rev-vdW-DF2, so their agreement shows little, and RPBE has no dispersion, so it binds large fragments too weakly. A star marks what is adsorbed. Each fragment is alone in its cell on a clean face, where a film that grows is crowded and rough. Energies are electronic, with no zero-point energy unless they say so. Against 9 binding energies of H, O and small molecules on Ru, Rh and Ir, derived from measurements, the mean absolute error was 0.33 eV (29% of the mean size) in rev-vdW-DF2, 0.49 (43%) in r²SCAN+rVV10, 0.33 (29%) in optB88-vdW and 0.29 (25%) in RPBE. In rev-vdW-DF2, all of them were too strong. RPBE's error is mostly that of NH₃ and two alkanes, which it binds too weakly or not at all. In rev-vdW-DF2, 7 differences between them of over 0.2 eV (0.61 on average) were 25% off, and 100% had the right sign. So rev-vdW-DF2 missed our pass mark (0.2 eV and 25%, with differences under 50% off and 85% right in sign). Trends between faces are barely tested. No measured case had a halogen, a precursor or a large ligand, or was on Mo or a compound."], "members": [{"member": "CoSi₂(110)", "rev-vdW-DF2": 0.36, "r²SCAN+rVV10": 0.16, "optB88-vdW": 0.43, "RPBE": 0.4}, {"member": "IrAl(110)", "rev-vdW-DF2": -0.43, "r²SCAN+rVV10": -0.54, "optB88-vdW": -0.36, "RPBE": -0.62}, {"member": "δ-Ni₂Si(100)", "rev-vdW-DF2": 0.44, "r²SCAN+rVV10": 0.5, "optB88-vdW": 0.44, "RPBE": 0.42}], "agreement": {"margin": 0.05, "all methods but RPBE": {"on_each_member's_sign": {"agree": 3, "disagree": 0}, "on_each_pair's_order": {"agree": 2, "disagree": 0, "too_close_to_tell": 1}}, "all methods": {"on_each_member's_sign": {"agree": 3, "disagree": 0}, "on_each_pair's_order": {"agree": 2, "disagree": 0, "too_close_to_tell": 1}}, "r²SCAN+rVV10 against rev-vdW-DF2": {"on_each_member's_sign": {"agree": 3, "disagree": 0}, "on_each_pair's_order": {"agree": 3, "disagree": 0}, "mean_difference": -0.0833, "mean_absolute_difference_as_percent_of_the_mean_size": 30.1, "mean_absolute_difference_in_changes_between_members_as_percent_of_their_mean_size": 29.9}, "optB88-vdW against rev-vdW-DF2": {"on_each_member's_sign": {"agree": 3, "disagree": 0}, "on_each_pair's_order": {"agree": 2, "disagree": 0, "too_close_to_tell": 1}, "mean_difference": 0.0467, "mean_absolute_difference_as_percent_of_the_mean_size": 11.4, "mean_absolute_difference_in_changes_between_members_as_percent_of_their_mean_size": 8.0}, "RPBE against rev-vdW-DF2": {"on_each_member's_sign": {"agree": 3, "disagree": 0}, "on_each_pair's_order": {"agree": 2, "disagree": 0, "too_close_to_tell": 1}, "mean_difference": -0.0567, "mean_absolute_difference_as_percent_of_the_mean_size": 20.3, "mean_absolute_difference_in_changes_between_members_as_percent_of_their_mean_size": 26.4}}}, {"quantity": "the barrier, as the rise from the reactants to the highest of them, the top and the products, in eV", "methods_and_checks": ["Plane-wave PAW DFT. rev-vdW-DF2 made the structures and vibrations, from starts that learned potentials proposed, and r²SCAN+rVV10, optB88-vdW and RPBE are single points on those structures. optB88-vdW is close kin to rev-vdW-DF2, so their agreement shows little, and RPBE has no dispersion, so it binds large fragments too weakly. A star marks what is adsorbed. Each fragment is alone in its cell on a clean face, where a film that grows is crowded and rough. Energies are electronic, with no zero-point energy unless they say so. Against 15 barriers of small molecules on Ru, Rh, Ir and NiAl, derived from measurements (three are those of functionals that match molecular beams, one of them RPBE), the mean absolute error was 0.41 eV (46% of the mean size) in rev-vdW-DF2, 0.50 (55%) in r²SCAN+rVV10, 0.35 (39%) in optB88-vdW and 0.16 (18%) in RPBE. On average rev-vdW-DF2 put the 7 from the gas 0.56 eV (77%) too low, the 5 splittings on the surface 0.29 eV (31%) too low and the 3 recombinations 0.28 eV (22%) too high. In rev-vdW-DF2, 29 differences between them of over 0.2 eV (0.87 on average) were 58% off, and 86% had the right sign. So rev-vdW-DF2 missed our pass mark (0.2 eV and 25%, with differences under 50% off and 85% right in sign). RPBE met it. Trends between faces are barely tested. No measured case had a halogen, a precursor or a large ligand, or was on Mo or a silicide."], "members": [{"member": "CoSi₂(110)", "rev-vdW-DF2": 0.89, "r²SCAN+rVV10": 0.89, "optB88-vdW": 1.0, "RPBE": 1.08}, {"member": "IrAl(110)", "rev-vdW-DF2": 0.46, "r²SCAN+rVV10": 0.37, "optB88-vdW": 0.56, "RPBE": 0.28}, {"member": "δ-Ni₂Si(100)", "rev-vdW-DF2": 0.84, "r²SCAN+rVV10": 0.89, "optB88-vdW": 0.86, "RPBE": 0.87}], "agreement": {"margin": 0.05, "all methods but RPBE": {"on_each_member's_sign": {"agree": 3, "disagree": 0}, "on_each_pair's_order": {"agree": 2, "disagree": 0, "too_close_to_tell": 1}}, "all methods": {"on_each_member's_sign": {"agree": 3, "disagree": 0}, "on_each_pair's_order": {"agree": 2, "disagree": 0, "too_close_to_tell": 1}}, "r²SCAN+rVV10 against rev-vdW-DF2": {"on_each_member's_sign": {"agree": 3, "disagree": 0}, "on_each_pair's_order": {"agree": 2, "disagree": 0, "too_close_to_tell": 1}, "mean_difference": -0.0133, "mean_absolute_difference_as_percent_of_the_mean_size": 6.4, "mean_absolute_difference_in_changes_between_members_as_percent_of_their_mean_size": 32.6}, "optB88-vdW against rev-vdW-DF2": {"on_each_member's_sign": {"agree": 3, "disagree": 0}, "on_each_pair's_order": {"agree": 2, "disagree": 0, "too_close_to_tell": 1}, "mean_difference": 0.0767, "mean_absolute_difference_as_percent_of_the_mean_size": 10.5, "mean_absolute_difference_in_changes_between_members_as_percent_of_their_mean_size": 20.9}, "RPBE against rev-vdW-DF2": {"on_each_member's_sign": {"agree": 3, "disagree": 0}, "on_each_pair's_order": {"agree": 2, "disagree": 0, "too_close_to_tell": 1}, "mean_difference": 0.0133, "mean_absolute_difference_as_percent_of_the_mean_size": 18.3, "mean_absolute_difference_in_changes_between_members_as_percent_of_their_mean_size": 86.0}}}]}